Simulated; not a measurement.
{"formula": "Ba3Pr2UAs6", "space_group": "C2/m", "property": "effective masses", "method": {"name": "r²SCAN+rVV10 without spin–orbit coupling or phonons, as the bare bands' conductivity masses, averaged over each edge's carriers at 300 K", "program": "Our DFT code and BoltzTraP2 26.3.1"}, "notes": ["A carrier's mass is the harmonic mean over directions.", "The distance to the next band is the least at one k-point, among the states within 0.1 eV of the edge.", "A density-of-states mass gives the effective density of states at 300 K, and can lie under the conductivity mass where a band isn't parabolic.", "Real 4f levels, which are left out, can lie within the gap, and then take the place of a band edge.", "In reality an actinide's 5f bands are much changed by spin–orbit coupling and by correlation, which are left out, so the figures for any edge that is made of them are only a rough guide.", "Coordinates of k are in the reciprocal axes of the conventional cell.", "The remaining notes are on the crystal's structure and ground state.", "Pr is calculated as trivalent, with its 4f electrons held in the core, so their moment and levels are left out. Its PAW file is pslibrary's, regenerated with an added f projector that was set by agreement with VASP.", "With spin–orbit coupling a gap in r²SCAN+rVV10 is usually too narrow, so it needn't be nearer the real one than the gap without.", "The ground state's values with spin–orbit coupling are our DFT code's without it, plus the changes that VASP finds in r²SCAN, since our DFT code can't add it with our PAW files that hold 4f electrons in the core."], "caution": "Some of these results are doubtful; see the notes after them.", "values": {"electron_mass_mₑ": 14, "electron_masses_by_direction_mₑ": {"along b": 11, "at 3° from a": 13, "at 3° from the normal to the ab plane": 20}, "electron_density_of_states_mass_mₑ": 9.7, "effective_density_of_conduction_states_at_300_K_per_cm3": 7.6e+20, "conduction_bottom_at": "near k = (0.67, 0, −0.33)", "distance_to_the_next_conduction_band_eV": 0.08, "hole_mass_mₑ": 1.1, "hole_masses_by_direction_mₑ": {"at 8° from the normal to the bc plane": 0.89, "at 8° from c": 1.1, "along b": 1.4}, "hole_density_of_states_mass_mₑ": 2.2, "effective_density_of_valence_states_at_300_K_per_cm3": 8.1e+19, "valence_top_at": "near k = (0.15, 1, 0.36)", "distance_to_the_next_valence_band_eV": 0.12}, "structure": {"cell": {"a": 7.553, "b": 13.068, "c": 7.887, "beta": 108.61}, "sites": [["Ba", "2a", 0, 0, 0], ["Ba", "4g", 0, 0.3281, 0], ["Pr", "4h", 0, 0.1658, 0.5], ["U", "2d", 0, 0.5, 0.5], ["As", "4i", 0.2633, 0, 0.7112], ["As", "8j", 0.2237, 0.3456, 0.7089]], "relaxed_in": "r²SCAN+rVV10", "starting_structure": "a calculated one from the Alexandria database"}, "ground_state": {"method": "r²SCAN+rVV10", "program": "our DFT code", "energy_above_hull_meV_per_atom": 44, "magnetic_order_without_4f_moments": "none"}, "notes_on_the_results": {"notes": ["HSE06 puts the conduction bottom at zone-boundary point k = (0, 1, 0), so the electrons' masses may differ from these.", "The remaining notes are on the crystal's structure and ground state.", "The ground state's band edges weren't searched for again with spin–orbit coupling, so its gap with that may be too wide.", "At its size, the gap in r²SCAN+rVV10 is typically 20 to 40% too narrow, by our tests, and can be under half the real one."], "on_the_method": {"known_error": "We have no test on bands as narrow as its electrons', whose masses depend strongly on the functional, and whose real carriers often hop as small polarons."}}, "run_times": {"this_property": ["Our DFT code, r²SCAN+rVV10 single point with band energies, 6 runs (12 atoms, 63 k-points): from 7 s (bands at 53 k-points) to 71 s (bands at 320 k-points) on 16 vCPUs, summing to 3.2 min.", "Our DFT code, r²SCAN+rVV10 single point with band energies (12 atoms, 63 k-points, bands at 2 k-points): 20 s on 4 vCPUs (Intel Xeon).", "BoltzTraP2, band interpolation and Boltzmann transport (12 atoms, 10 bands, 599 irreducible k-points): 28 s on 4 vCPUs (AMD EPYC).", "Together these used 55 vCPU-minutes."]}}